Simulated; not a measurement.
{"formula": "CeS2", "space_group": "Pnma", "property": "optical response and colour of a metal", "method": {"name": "r²SCAN", "program": "dft", "known_error": "In our tests on 21 metals, its reflectance near 633 nm missed the measured one by 4 percentage points in the median, but by 19 to 28 in copper, TiN and AuAl₂, and in an earlier test by 38 in VN."}, "notes": ["The spectrum is that of independent particles, without local fields or spin–orbit coupling. The free electrons' damping isn't calculated, but taken as 0.1 eV. The transitions between bands are smeared by 0.1 eV, and their lifetimes, which would smooth peaks and dips, are left out.", "A reflectance is a flat surface's at normal incidence, and the colour is that of its mirror reflection in daylight. They and ε are means over polarisations. The film is free-standing and has that mean ε, and the sunlight is AM1.5G. The sphere is far smaller than the wavelength, and a value for a range is a mean over photon energy.", "These are the figures of the magnetic order that is given, and can change much with that order. The plasma energy and colour can be far off if the moments are false. Correlation, which makes the electrons of a narrow f band heavier, is left out, so the real plasma energies are probably lower. r²SCAN misplaces the f levels of Ce, so the transitions from or to them are unreliable.", "The remaining notes are on the crystal's structure and ground state.", "r²SCAN leaves the 4f electron of trivalent Ce at the Fermi level, which can make an insulator a metal. A partly filled 4f shell has several states in r²SCAN, and a calculation can end in one that is up to 0.1 eV per atom above the lowest.", "r²SCAN can give a metal moments that are too large, or that the real one lacks, and can choose the wrong order."], "caution": "Some of these results are doubtful; see the notes after them.", "values": {"unscreened_plasma_energy_of_free_electrons_eV": null, "polarisation_of_plasmon_and_onset": "none, as they are those of the mean ε", "lowest_plasmon_eV": null, "interband_onset_eV": null, "reflectance_percent": {"450 nm": 30, "550 nm": 30, "633 nm": 27, "650 nm": 27}, "permittivity_at_633_nm": {"ε1": 9.9, "ε2": 1.0}, "interband_ε2": {"0.5 eV": 0.94, "0.75 eV": 0.87, "1 eV": 1.9, "1.25 eV": 0.59, "1.5 eV": 0.63, "2 eV": 0.97, "3 eV": 4.5, "5 eV": 8.5}, "colour_CIELAB": {"L*": 61, "a*": -2, "b*": -1, "C*": 3}, "sunlight_absorbed_by_an_opaque_piece_percent": 73, "daylight_through_a_10_nm_film_percent": 65, "width_of_hyperbolic_range_eV": 0.0, "absorption_of_a_small_sphere_in_water_um2_per_um3": {"400 to 700 nm": 3.3, "700 to 1350 nm": 0.86}, "mean_interband_ε2_from_800_to_2500_nm": 1.0}, "structure": {"cell": {"a": 8.08, "b": 16.289, "c": 4.105}, "sites": [["Ce", "8d", 0.1292, 0.1115, 0.2198], ["S", "4c", 0.1018, 0.25, 0.6612], ["S", "4c", 0.3936, 0.25, 0.1458], ["S", "8d", 0.1252, 0.5671, 0.241]], "relaxed_in": "r²SCAN", "starting_structure": "a measured one from the Crystallography Open Database"}, "ground_state": {"method": "r²SCAN", "program": "dft", "energy_above_hull_meV_per_atom": 7, "magnetic_order": "ferromagnetic", "kind_of_order_is_decided_in_this_method": false}, "notes_on_the_results": {"notes": ["In this method it is a semimetal, whose few free carriers depend on how the Fermi level is smeared. Their plasma energy comes out about 0.2 eV (0.3 along a, 0.1 along b and 0.2 along c), which is too rough to count as a value, and the plasmon gets none either.", "Up to 8 eV, the mean ε₂ of the transitions between bands has local peaks of 1.9 at 1.0 eV, 8.3 at 3.4 eV and 10 at 5.8 eV. It is already over 1 at 0.3 eV, the lowest energy that is looked at, so no onset is given. But it falls under 1 higher up. Counting only energies below 5 eV, it stays there longest from 1.15 eV, and that stretch ends at 1.65 eV.", "At 633 nm, depending on the polarisation, it reflects 29% along a, 24% along b and 27% along c, a contrast of 5 points.", "The absorption of a small sphere of it in water has no strong, clear peak between 0.5 and 5 eV, but rises to 25 μm² per μm³ by 5 eV. The sphere's plasmon needs ε₁ near −3.5 and a small ε₂.", "From 6.86 eV to 7.07 eV, ε₁ is negative for one polarisation and positive for another. But to count as hyperbolic it has to be larger in size than ε₂ in both, and no such range is 0.05 eV wide. Within that stretch it comes nearest at 6.97 eV, where ε is −0.73 + 9.0i along a, 0.77 + 9.7i along b and −0.44 + 8.8i along c.", "The remaining notes are on the crystal's structure and ground state.", "The crystal's relaxation moved far from the starting structure.", "The magnetic order is undecided, since the lowest states are too close to rank with confidence.", "The ground state's bands, in r²SCAN, touch or overlap only slightly, and that functional can close a real gap."]}, "run_times": {"this_property": ["r²SCAN single point with independent-particle optics, with its SCF unconverged (24 atoms, 180 k-points, 248 empty bands, spin-polarised): 8.5 min on 16 vCPUs (AMD EPYC).", "r²SCAN single point with independent-particle optics (24 atoms, 180 k-points, 248 empty bands, spin-polarised): 3.3 h on 32 vCPUs (Intel Xeon).", "Together these used 107 vCPU-hours."]}}